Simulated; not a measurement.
{"formula": "Zr5BiAs2", "space_group": "I4/mcm", "property": "electric field gradients and quadrupole couplings", "method": {"name": "r²SCAN", "program": "dft", "known_error": "In our tests on 74 crystals, 83 quadrupole couplings of various elements lay typically 10% from the measured ones, and within 25% four times in five, though small ones can be far off."}, "notes": ["The gradients are for atoms at rest. Vzz is the tensor's principal value of largest size. A coupling is the size of eQVzz/h, for the isotope's tabulated quadrupole moment Q (Stone, IAEA, INDC(NDS)-0833, 2021, and for Bi arXiv:2503.19488). A site's number counts its element's sites in the structure's order. The gradients are calculated with harder PAW data than usual, which can change the gradients at elements other than Bi by about a tenth.", "Spin–orbit coupling is left out, which can move the gradients at and beside Bi. In our tests it moved some heavy elements' by next to nothing, and Bi's in Bi₂Se₃ by over half."], "caution": "Some of these results are doubtful; see the notes after them.", "structure": {"cell": {"a": 7.206, "c": 12.831}, "sites": [["Zr", "4c", 0, 0, 0], ["Zr", "16l", 0.1543, 0.6543, 0.1436], ["Bi", "4a", 0, 0, 0.25], ["As", "8h", 0.3538, 0.8538, 0]], "relaxed_in": "r²SCAN", "starting_structure": "a guess, made by putting other elements into another crystal's structure, and relaxing or resizing it with learned potentials"}, "values": {"sites": {"Zr1": {"Vzz_1e21_V_per_m2": 2.14, "asymmetry": 0.0, "isotope": "91Zr", "quadrupole_coupling_size_MHz": 9.12, "highest_NQR_line_MHz": 2.74}, "Zr2": {"Vzz_1e21_V_per_m2": -4.65, "asymmetry": 0.41, "isotope": "91Zr", "quadrupole_coupling_size_MHz": 19.8, "highest_NQR_line_MHz": 5.75}, "Bi": {"Vzz_1e21_V_per_m2": 14.6, "asymmetry": 0.0, "Vzz_axis": "along c (towards a neighbouring Zr)", "isotope": "209Bi", "quadrupole_coupling_size_MHz": 149, "highest_NQR_line_MHz": 24.8}, "As": {"Vzz_1e21_V_per_m2": 5.01, "asymmetry": 0.48, "isotope": "75As", "quadrupole_coupling_size_MHz": 37.7, "highest_NQR_line_MHz": 19.6}}}, "ground_state": {"method": "r²SCAN", "program": "dft", "energy_above_hull_meV_per_atom": 0, "magnetic_order": "none"}, "notes_on_the_results": {"notes": ["By Löwdin's projections, Bi's p orbital along the axis of Vzz holds 1.22 electrons, and the two across it 1.25 each on average. These counts move charge from anions to cations, so they compare only between sites with like neighbours, and to about 0.03 electron. In our tests an imbalance of under 0.2 electron followed the gradient poorly.", "At Zr1, Zr2 and As, a coarser mesh of k-points may change the gradient by up to a quarter, or by 0.04 × 10²¹ V/m² where it is small."]}, "run_times": {"this_property": ["r²SCAN single point with electric field gradients (16 atoms, 600 k-points, 800 eV cutoff): 32 s on 16 vCPUs (AMD EPYC).", "r²SCAN single point with electric field gradients (16 atoms, 256 k-points, 800 eV cutoff): 79 s on 4 vCPUs (AMD EPYC).", "r²SCAN single point (16 atoms, 256 k-points): 45 s on 4 vCPUs (AMD EPYC).", "Together these used 17 vCPU-minutes."]}}